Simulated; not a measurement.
{"formula": "Ni2P2O7", "space_group": "P2_1/c", "property": "band gap and magnetic moments under pressure", "method": {"name": "r²SCAN+U (U = 2.4 eV on Ni), from cells of slightly less and more volume with the shape and atoms relaxed, at 0 K", "program": "dft", "known_error": "In our tests of r²SCAN on nine mostly stiff crystals without moments, the gap's dE/d ln V was on average 1.0 eV from the measured one and its dE/dP 7 meV per GPa, though a soft crystal's error per GPa can be many times that, and those tests say nothing of a magnet's slopes."}, "notes": ["The remaining notes are on the crystal's structure and ground state.", "In our tests on oxides of divalent Mn or Ni, the gap in r²SCAN with a U was mostly too narrow, by up to 1.8 eV.", "r²SCAN+U can choose the wrong magnetic order, or give one to a crystal that really has none."], "caution": "Some of these results are doubtful; see the notes after them.", "structure": {"cell": {"a": 4.474, "b": 9.902, "c": 5.209, "beta": 97.39}, "sites": [["Ni", "4e", 0.4031, 0.1565, 0.5818], ["P", "4e", 0.1426, 0.6119, 0.3428], ["O", "2a", 0, 0, 0], ["O", "4e", 0.1165, 0.2046, 0.2605], ["O", "4e", 0.2864, 0.5425, 0.1271], ["O", "4e", 0.3817, 0.6788, 0.5369]], "relaxed_in": "r²SCAN+U (U = 2.4 eV on Ni)", "starting_structure": "a measured one from the Crystallography Open Database"}, "values": {"gap_slope_with_pressure_meV_per_GPa": null, "gap_slope_with_log_volume_eV": null, "least_direct_gap_slope_with_log_volume_eV": null, "log_moment_slope_with_log_volume": 0.01, "hydrostatic_bulk_modulus_GPa": 136}, "ground_state": {"method": "r²SCAN+U", "program": "dft", "energy_above_hull_meV_per_atom": 0, "band_gap_eV": 4.2, "magnetic_order": "antiferromagnetic"}, "notes_on_the_results": {"notes": ["With 2% less and more volume (steps of 0.02 in ln V), and the shape and atoms relaxed, in the same magnetic order, the pressure changes by +2.84 and −2.60 GPa, which is a bulk modulus of 136 GPa. Each 1% of volume changes a by 0.28%, b by 0.34% and c by 0.40%, and the angles too.", "The r²SCAN+U gap changes by +50 meV when squeezed and by −62 meV when stretched. Those make no single slope. The squeezed side alone gives a dE/d ln V of −2.51 eV and the stretched side −3.09, and neither counts as a result.", "The least direct gap changes by +60 meV when squeezed and by −70 meV when stretched. Those make no single slope. The squeezed side alone gives a dE/d ln V of −3.02 eV and the stretched side −3.49, and neither counts as a result.", "The integral of the spin density's size, which is 0.36 μB per atom, changes by −0.01% when squeezed and by +0.01% when stretched, so d ln m/d ln V is 0.01."]}, "run_times": {"this_property": ["r²SCAN+U relaxation in a fixed cell, 7 runs (22 atoms, 168 k-points, spin-polarised): from 56 s (2 steps) to 2.3 min (6 steps) on 16 vCPUs (AMD EPYC), summing to 11 min.", "r²SCAN+U single point with band energies, 3 runs (22 atoms, 168 k-points, spin-polarised): from 37 s (bands at 48 k-points) to 38 s (bands at 47 k-points) on 16 vCPUs (AMD EPYC), summing to 1.9 min.", "Together these used 3.5 vCPU-hours."]}}